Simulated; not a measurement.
{"material": "amorphous SiO₂/largely crystalline HfO₂ with an oxide layer of 50% Ca and 50% U", "family": "dipole layers between amorphous silica and largely crystalline hafnia", "design": {"dopant": "U", "codopant": "Ca", "share": 50}, "added_cations_1e14_per_cm2": {"Ca": 3.63, "U": 3.63}, "method": "Learned potentials made this structure. NEP89 quenched the two films, and PET-MAD relaxed them, and then, with every mass set to 25 u, melted the middle of the stack at 5000 K, held it at 3200 K for 4.5 ps, cooled it to 1400 K in 9 ps and then to 100 K, and relaxed it. r²SCAN at 500 eV (PAW, Γ point, dipole correction) then relaxed it for up to 12 steps, towards 0.12 eV/Å. Atoms tagged 0 stayed where the potentials put them, and those tagged 2 moved as one body. The undoped stacks' and crystalline oxides' values were calculated beforehand in the DFT code, with the same PAW files. A threshold shift is the vacuum step of a blank, which is the same stack with a layer of HfO₂, less this stack's.", "check_against_measurements": "This method missed its check: for six elements, differences between mean shifts were 0.32 V off, where 0.25 was allowed and predicting no change gives 0.44. That supports a large change's direction, and not its size. The other quantities are unchecked. No measured shift was compared for Ca. No measured shift was compared for U.", "limits": "There is no silicon channel, gate metal or fixed charge, and the layer was put at the interface by hand. The potentials have no explicit long-range electrostatics. PET-MAD's energies favour large dipoles more than r²SCAN's do, so it probably exaggerates differences between layers. The slab's free faces can set its gap. The melt's height is fixed by an assumed volume for each oxide, which the added thickness mostly repeats.", "note": "This is one small glass. Its step scatters from glass to glass by 0.6 to 1.2 V, depending on the layer, so only the mean of many is a prediction. A state's shares are as the DFT code divides it among the atoms, and another division would give other shares.", "zero_of_the_shifts": "The blank only adds HfO₂ to HfO₂, which should shift nothing, yet its vacuum step lies 0.26 ± 0.05 V from that of the stack with no layer, for an unknown cause. So the zero of these shifts is unsure by about that much, and those from the blank were mostly more negative than the measured ones.", "threshold_shift_of_all_cells_V": {"mean": -0.321, "standard_error": 0.074, "cells": 124, "mean_from_the_stack_with_no_layer": -0.041}, "r2SCAN": {"vacuum_step_hafnia_less_silica_eV": -0.819, "slab_gap_eV": 1.738, "highest_filled_state_shares": {"O": 0.95, "Si": 0.0, "Hf": 0.05, "Ca": 0.0, "U": 0.0}, "lowest_empty_state_shares": {"O": 0.11, "Si": 0.0, "Hf": 0.01, "Ca": 0.0, "U": 0.89}, "threshold_shift_V": -0.326, "largest_force_left_eV_per_angstrom": 0.11, "dopants": {"Ca": {"effective_coordination_number": 5.61, "oxygen_bond_angstrom": 2.42, "share_of_its_oxygens_on_Si": 0.35, "share_of_its_oxygens_on_Hf": 0.65}, "U": {"effective_coordination_number": 4.15, "oxygen_bond_angstrom": 2.002, "share_of_its_oxygens_on_Si": 0.16, "share_of_its_oxygens_on_Hf": 0.58}}, "Si_O_Si_bridges": 40, "oxygens_on_one_Si": 16, "O_O_bonds": 0}, "structure_from_the_learned_potentials": {"cell_angstrom": [10.5, 10.5, 30.0], "elements": "O O O O O O O O O Si O O Si Si O Si Si Si O O O O O O O Si O O O O O Si O O O O O O O O O O Si Si Si O Si O O O Si O O O Si Si O O Si Si Si O Si O Si Si O O Si O Si Si O Hf O O Hf Hf Hf O O Hf Hf O O O O Hf O O O O Hf Hf Hf Hf Hf O O O O Hf Hf O O O Hf O Hf O O O Hf Hf O O Hf O O Hf O Hf O O O Hf Hf O O O O O O Hf O O O O O O O O O O O Ca O O U U O Ca U O O O O O O O O O Ca U O Ca O O", "tags": "011011101101010001010010001001110010000111001101111111010001000001001111211122121221111211221111112221122222122211212222221212211111221222121111111111111111111111111111", "positions_angstrom": [[2.528, 2.356, 8.018], [1.068, 4.736, 15.379], [6.275, 9.595, 13.382], [9.384, 2.866, 5.745], [8.426, 3.427, 15.177], [8.5, 4.436, 12.789], [2.906, 7.399, 14.111], [5.701, 1.542, 8.403], [4.352, 1.85, 10.777], [2.39, 8.615, 9.77], [9.777, 0.232, 6.015], [9.546, 3.214, 10.904], [1.121, 2.605, 8.792], [8.576, 1.899, 11.195], [4.651, 5.591, 5.475], [5.046, 5.304, 8.63], [5.757, 1.38, 6.79], [10.121, 9.822, 9.913], [10.267, 6.33, 7.831], [8.364, 1.825, 12.816], [6.161, 8.542, 8.133], [0.676, 4.146, 8.635], [2.344, 7.996, 11.265], [8.3, 8.687, 6.463], [2.06, 7.514, 8.616], [2.782, 2.344, 6.399], [2.49, 0.184, 11.853], [6.246, 7.569, 5.69], [6.214, 5.723, 7.598], [9.772, 8.462, 10.718], [1.245, 9.803, 9.661], [9.333, 4.806, 11.453], [2.756, 3.814, 5.712], [6.211, 10.37, 6.316], [7.052, 2.056, 10.566], [10.495, 1.789, 7.951], [9.468, 9.701, 8.469], [2.093, 6.323, 6.306], [4.251, 1.66, 6.177], [3.943, 9.076, 9.498], [1.605, 2.218, 10.31], [6.248, 8.541, 10.818], [6.706, 8.83, 6.636], [8.045, 3.649, 6.332], [6.261, 6.692, 16.566], [0.05, 2.832, 13.758], [3.29, 5.213, 6.294], [8.148, 7.866, 12.672], [9.414, 0.601, 10.659], [4.903, 6.623, 9.566], [8.951, 3.109, 13.702], [5.457, 3.972, 9.51], [5.515, 7.268, 13.087], [10.161, 6.134, 12.04], [1.117, 7.121, 7.345], [7.396, 0.871, 17.505], [1.428, 1.684, 5.751], [7.371, 4.934, 5.503], [9.78, 4.975, 8.597], [2.747, 1.707, 11.367], [6.162, 5.963, 5.992], [6.855, 2.518, 6.355], [9.676, 9.382, 6.899], [8.59, 4.231, 7.772], [10.389, 1.69, 6.319], [5.333, 8.204, 9.497], [3.717, 4.89, 7.824], [0.492, 8.458, 6.653], [6.562, 8.302, 12.411], [9.041, 5.42, 9.974], [5.614, 2.369, 9.803], [9.71, 7.708, 12.144], [3.49, 9.12, 24.525], [2.142, 8.98, 12.942], [8.47, 4.913, 18.681], [6.044, 6.978, 18.132], [1.741, 2.719, 24.094], [1.742, 7.968, 24.092], [3.927, 7.597, 18.158], [6.993, 6.679, 24.461], [9.407, 6.599, 16.095], [3.49, 5.304, 22.994], [5.241, 7.967, 24.093], [3.918, 9.124, 16.823], [3.639, 9.846, 14.082], [7.008, 5.336, 16.174], [7.175, 5.396, 20.869], [10.495, 0.054, 22.994], [1.283, 10.136, 18.491], [4.435, 5.697, 19.622], [10.489, 3.87, 24.518], [5.24, 9.434, 22.705], [5.23, 0.454, 19.921], [5.915, 6.958, 20.32], [4.329, 3.661, 19.212], [3.534, 0.618, 16.837], [2.719, 5.882, 15.388], [10.068, 3.184, 17.325], [10.492, 6.68, 24.461], [3.492, 1.43, 24.467], [1.742, 4.183, 22.703], [4.838, 8.345, 14.644], [1.868, 2.964, 14.555], [8.743, 9.438, 22.701], [1.743, 1.457, 22.513], [8.744, 6.709, 22.506], [8.741, 2.717, 24.087], [10.492, 9.122, 24.518], [8.762, 9.642, 19.982], [6.988, 3.868, 24.514], [5.238, 1.455, 22.507], [6.992, 1.428, 24.458], [9.145, 6.268, 20.121], [1.662, 9.475, 20.349], [5.241, 6.706, 22.509], [7.73, 7.857, 20.161], [5.239, 2.718, 24.088], [8.74, 4.187, 22.699], [8.747, 1.458, 22.505], [10.491, 5.303, 22.992], [1.744, 6.705, 22.509], [6.991, 0.052, 22.992], [10.449, 10.46, 20.902], [3.491, 3.871, 24.52], [4.861, 8.604, 19.726], [6.99, 5.304, 22.992], [3.491, 0.053, 22.998], [10.338, 8.091, 20.111], [5.772, 2.459, 19.92], [10.332, 2.536, 20.094], [2.26, 3.74, 18.817], [2.312, 7.918, 19.303], [1.744, 9.432, 22.701], [8.742, 7.97, 24.089], [4.866, 4.017, 17.29], [3.491, 6.678, 24.464], [10.492, 1.429, 24.464], [5.239, 4.185, 22.698], [3.349, 0.022, 20.849], [6.992, 9.12, 24.518], [7.001, 10.453, 20.834], [3.581, 4.134, 14.924], [6.067, 3.031, 13.912], [9.175, 8.961, 18.047], [0.446, 9.077, 16.114], [5.045, 1.018, 13.296], [0.148, 8.532, 13.201], [4.782, 1.484, 15.609], [0.476, 8.036, 17.746], [9.468, 4.824, 16.762], [10.486, 6.205, 18.397], [8.672, 8.902, 15.172], [5.817, 3.434, 15.704], [8.49, 0.916, 18.775], [0.031, 5.068, 20.931], [8.212, 0.304, 16.234], [6.956, 2.424, 17.2], [3.316, 3.421, 21.038], [2.795, 2.523, 12.78], [4.65, 6.614, 16.048], [6.656, 8.018, 15.719], [3.79, 1.498, 18.564], [7.993, 2.985, 20.094], [1.482, 3.135, 20.541], [1.927, 1.501, 15.93], [10.346, 0.843, 17.138], [6.068, 0.105, 18.086], [2.263, 6.8, 17.082]]}, "structure_after_r2SCAN": {"cell_angstrom": [10.5, 10.5, 30.0], "elements": "O O O O O O O O O Si O O Si Si O Si Si Si O O O O O O O Si O O O O O Si O O O O O O O O O O Si Si Si O Si O O O Si O O O Si Si O O Si Si Si O Si O Si Si O O Si O Si Si O Hf O O Hf Hf Hf O O Hf Hf O O O O Hf O O O O Hf Hf Hf Hf Hf O O O O Hf Hf O O O Hf O Hf O O O Hf Hf O O Hf O O Hf O Hf O O O Hf Hf O O O O O O Hf O O O O O O O O O O O Ca O O U U O Ca U O O O O O O O O O Ca U O Ca O O", "tags": "011011101101010001010010001001110010000111001101111111010001000001001111211122121221111211221111112221122222122211212222221212211111221222121111111111111111111111111111", "positions_angstrom": [[2.528, 2.356, 8.018], [1.176, 4.869, 15.151], [6.312, 9.614, 13.246], [9.384, 2.866, 5.745], [8.384, 3.377, 15.049], [8.527, 4.437, 12.734], [3.033, 7.49, 13.962], [5.701, 1.542, 8.403], [4.389, 1.856, 10.734], [2.405, 8.627, 9.757], [9.777, 0.232, 6.015], [9.575, 3.235, 10.848], [1.121, 2.605, 8.792], [8.622, 1.904, 11.119], [4.651, 5.591, 5.475], [5.046, 5.304, 8.63], [5.757, 1.38, 6.79], [10.176, 9.83, 9.88], [10.267, 6.33, 7.831], [8.418, 1.798, 12.735], [6.161, 8.542, 8.133], [0.676, 4.146, 8.635], [2.328, 8.045, 11.264], [8.3, 8.687, 6.463], [2.06, 7.514, 8.616], [2.782, 2.344, 6.399], [2.539, 0.21, 11.799], [6.246, 7.569, 5.69], [6.214, 5.723, 7.598], [9.858, 8.456, 10.665], [1.29, 9.839, 9.602], [9.356, 4.822, 11.411], [2.756, 3.814, 5.712], [6.211, 10.37, 6.316], [7.093, 2.063, 10.516], [10.495, 1.789, 7.951], [9.468, 9.701, 8.469], [2.093, 6.323, 6.306], [4.251, 1.66, 6.177], [3.96, 9.076, 9.495], [1.602, 2.227, 10.3], [6.307, 8.526, 10.751], [6.706, 8.83, 6.636], [8.045, 3.649, 6.332], [6.42, 6.752, 16.347], [0.078, 2.859, 13.712], [3.29, 5.213, 6.294], [8.211, 7.869, 12.592], [9.478, 0.616, 10.613], [4.893, 6.619, 9.563], [8.982, 3.085, 13.6], [5.479, 3.983, 9.502], [5.602, 7.251, 13.03], [10.216, 6.125, 11.992], [1.117, 7.121, 7.345], [7.551, 0.904, 17.264], [1.428, 1.684, 5.751], [7.371, 4.934, 5.503], [9.78, 4.975, 8.597], [2.781, 1.724, 11.306], [6.162, 5.963, 5.992], [6.855, 2.518, 6.355], [9.676, 9.382, 6.899], [8.59, 4.231, 7.772], [10.389, 1.69, 6.319], [5.339, 8.192, 9.482], [3.717, 4.89, 7.824], [0.492, 8.458, 6.653], [6.622, 8.281, 12.334], [9.017, 5.443, 9.953], [5.647, 2.387, 9.78], [9.774, 7.704, 12.085], [3.628, 9.19, 24.219], [2.164, 9.054, 12.936], [8.608, 4.935, 18.389], [6.22, 6.994, 17.915], [1.879, 2.789, 23.789], [1.88, 8.038, 23.787], [4.064, 7.581, 17.953], [7.131, 6.749, 24.156], [9.611, 6.765, 15.845], [3.628, 5.374, 22.688], [5.379, 8.038, 23.788], [4.098, 9.138, 16.611], [3.686, 9.967, 14.057], [7.233, 5.449, 15.904], [7.326, 5.449, 20.558], [10.632, 0.125, 22.688], [1.417, 10.154, 18.227], [4.535, 5.77, 19.336], [10.627, 3.94, 24.212], [5.378, 9.505, 22.399], [5.357, 0.488, 19.634], [6.06, 7.014, 20.06], [4.489, 3.703, 18.903], [3.69, 0.634, 16.534], [2.878, 5.925, 15.17], [10.222, 3.298, 16.998], [10.63, 6.75, 24.155], [3.63, 1.5, 24.161], [1.88, 4.254, 22.397], [4.927, 8.449, 14.55], [1.944, 3.044, 14.43], [8.881, 9.509, 22.395], [1.881, 1.527, 22.207], [8.882, 6.78, 22.201], [8.879, 2.787, 23.782], [10.63, 9.192, 24.213], [8.898, 9.699, 19.73], [7.126, 3.938, 24.208], [5.376, 1.526, 22.201], [7.13, 1.499, 24.152], [9.273, 6.329, 19.837], [1.796, 9.496, 20.099], [5.379, 6.777, 22.204], [7.869, 7.92, 19.899], [5.377, 2.788, 23.782], [8.878, 4.257, 22.394], [8.885, 1.529, 22.199], [10.628, 5.374, 22.687], [1.882, 6.776, 22.204], [7.129, 0.122, 22.686], [10.594, 10.535, 20.602], [3.629, 3.941, 24.215], [4.995, 8.651, 19.47], [7.128, 5.374, 22.687], [3.629, 0.123, 22.693], [10.472, 8.149, 19.851], [5.897, 2.514, 19.639], [10.501, 2.596, 19.702], [2.406, 3.721, 18.499], [2.44, 7.937, 19.06], [1.882, 9.502, 22.395], [8.88, 8.04, 23.784], [5.099, 4.174, 17.05], [3.629, 6.749, 24.159], [10.629, 1.499, 24.159], [5.377, 4.255, 22.393], [3.476, 0.082, 20.547], [7.13, 9.19, 24.212], [7.145, 10.53, 20.541], [3.676, 4.15, 14.782], [6.117, 3.118, 13.658], [9.323, 8.979, 17.769], [0.663, 9.203, 15.827], [5.117, 1.069, 13.122], [0.178, 8.546, 13.151], [5.008, 1.534, 15.398], [0.633, 8.124, 17.453], [9.596, 4.961, 16.518], [10.585, 6.262, 18.121], [8.802, 8.962, 14.972], [6.05, 3.465, 15.477], [8.659, 0.948, 18.513], [0.178, 5.087, 20.61], [8.379, 0.398, 15.981], [7.06, 2.458, 17.035], [3.436, 3.53, 20.727], [2.831, 2.577, 12.682], [4.802, 6.65, 15.866], [6.781, 8.111, 15.549], [3.964, 1.526, 18.253], [8.13, 3.006, 19.819], [1.605, 3.23, 20.246], [2.059, 1.559, 15.745], [10.514, 0.95, 16.91], [6.246, 0.111, 17.83], [2.381, 6.886, 16.822]]}, "run_times": ["melt and quench of 2 cells with the learned potential PET-MAD, 64 runs (168 atoms): 3,967 to 7,503 s each on 4 vCPUs (AMD EPYC).", "r²SCAN relaxation, 128 runs (168 atoms): 435 to 2,648 s each on 16 vCPUs (AMD EPYC, Intel Xeon).", "HSE06 single point, 4 runs (168 atoms): 721 to 2,052 s each on 16 vCPUs (AMD EPYC, Intel Xeon)."]}